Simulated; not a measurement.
{"film": "amorphous Ta₂O₅", "guest": "La", "method": "Plane-wave PAW DFT in our DFT code, at Γ, in fixed periodic cells with one added atom of the guest. Many starts were proposed by a learned potential, and r²SCAN found every structure here, with a cutoff of 330 eV, coarse grids and a held total spin. Energies are single points at those structures, with a free spin and the program's search for lower electronic states, in r²SCAN, r²SCAN+rVV10 and PBEsol at 570 eV, and in HSE06 and DD-PBE0 at 510 eV. (The cutoffs are smooth, and the program's warnings quote their upper ends, 10% higher.) Another method may prefer another site, spin or path than r²SCAN's. DD-PBE0 is PBE0 with 1/ε∞ of exact exchange, here 0.23. A full shell with a wide gap was tested for a magnetic state only in r²SCAN. There is no spin–orbit coupling, and no thermal or zero-point term. A cell's highest filled and lowest empty Kohn–Sham levels are given where they lie at the guest, shifted for its images, which can put them outside the gap.", "cells": "The film is modelled by 6 periodic cells, with no surface, which were chosen from 8 for a low energy and a wide gap. First the learned potential PET-MAD-S 1.6 quenched them from the melt at a median rate of about 70 K/ps, with springs to keep hot anions from pairing. r²SCAN, in an earlier build of our DFT code, then aged each by keeping whichever of over 100 local disturbances lowered it, and r²SCAN+rVV10 relaxed it to zero stress. This record uses 3 of them.", "check_against_measurements": "We found no measured energy of solution or charge level to check these against. Ten ions' bonds in silica, two silicate glasses and As₂Se₃ were a mean of 3.7% from those in X-ray absorption, and mostly too long, which missed our mark of 3%. The measured ions have compensating charges nearby, which these lack, and six are in a glass of another composition.", "known_errors": "Cells scatter by a median 0.14 eV, and in 10 trials another seed's first search moved the stablest energy by a mean of 0.15 eV (each about 6% of a typical one), and at worst by 0.65 eV. In cells four times as large, 9 energies at charge +1 moved by a mean of 0.02 eV (about 1%), 16 at +2 by 0.10 eV (2%), and 10 at higher charges by 0.25 eV (5%), and at worst by 0.53 eV. About a tenth of charged sites have a potential that is centred away from the guest, and can be further off. VASP's r²SCAN, at the same structures, differed from 21 energies of solution by a mean of 0.04 eV (1.5%). A search twice as hard found a site over 0.1 eV lower for 16 of 81 charges, and ended that much higher for 3. Real films have rarer and deeper sites, and other defects, than a few small cells do, and their density may differ.", "film_alone": {"atoms_in_a_cell": {"O": 75, "Ta": 30}, "density_g_per_cm3": 7.82, "r²SCAN_permittivity_at_Γ_as_a_median_of_three_cells": {"static": 22.33, "optical": 4.35}, "gap_at_Γ_eV": {"r²SCAN": 3.74, "r²SCAN+rVV10": 3.73, "PBEsol": 3.27, "HSE06": 4.81, "DD-PBE0": 5.39}}, "definitions": "An energy of solution is that of moving one atom from its own crystal (fcc La, relaxed in each semilocal method on a dense mesh), or from the vacuum, to the lowest site found in a cell. Any electrons go to or from the middle of that method's gap. A real contact sets another Fermi level, and each eV higher adds the charge × 1 eV, so a negative energy needn't mean that the metal dissolves. A charge is the whole cell's, and needn't be the guest's oxidation state. Its images are corrected by Kumagai and Oba's scheme. Charges from 0 to +3 were tried. A learned potential relaxed over 100 starts in a cell, in its voids and its bonds, and at each charge r²SCAN relaxed the lowest few and some others. In cell 1 r²SCAN also started from low sites found there for Y and Ir. In cell 2 r²SCAN also started from low sites found there for In, Sc and Ir. In cell 3 r²SCAN also started from low sites found there for Sc and Ir. The guest replaces no atom, so a slow reaction with the film could end lower. A charge has values only if r²SCAN leaves no loose electron, hole or spin in the film in at least half of the cells, though the film's own bonds may take up or give a pair of electrons. A level under 0 or over the gap lies in a band. Two of the film's atoms count as bonded up to 0.33 Å over their covalent radii's sum, unless both are Si, Ge, B or P and they share two or more N, O or C neighbours. A bond is listed as broken or made only if their distance also changes by over 0.5 Å, and a metal's contacts with metals, Si or Ge aren't listed.", "stablest_charge_at_mid-gap": {"r²SCAN": "+3", "r²SCAN+rVV10": "+3", "PBEsol": "+3", "HSE06": "+3", "DD-PBE0": "+3"}, "its_mean_energy_of_solution_eV": {"from_its_crystal": {"r²SCAN": -7.71, "r²SCAN+rVV10": -8.0, "PBEsol": -7.22}, "from_the_free_atom": {"r²SCAN": -11.64, "r²SCAN+rVV10": -12.22, "PBEsol": -11.96, "HSE06": -12.01, "DD-PBE0": -11.97}}, "references'_moments_μB": {"the_free_atom": {"r²SCAN": 3.0, "r²SCAN+rVV10": 3.0, "PBEsol": 1.0, "HSE06": 1.0, "DD-PBE0": 1.0}}, "methods_agree_on": {"the_sign_from_its_crystal": true, "the_sign_from_the_free_atom": true}, "by_charge": {"+3": {"mean_from_its_crystal_eV": {"r²SCAN": -7.71, "r²SCAN+rVV10": -8.0, "PBEsol": -7.22}, "mean_from_the_free_atom_eV": {"r²SCAN": -11.64, "r²SCAN+rVV10": -12.22, "PBEsol": -11.96, "HSE06": -12.01, "DD-PBE0": -11.97}, "r²SCAN_lowest_sites": {"cell 1": {"from_its_crystal_eV": -7.62, "charge_correction_in_that_eV": 0.96, "film's_bonds_changed": {"broken": {"Ta–O": 4}, "made": {"Ta–O": 4}}, "neighbours_Å": "O 2.34, O 2.44, O 2.51, O 2.57, O 2.61, O 2.62, O 2.67", "guest's_Bader_charge_e": 2.28, "cell's_moment_μB": 0, "atoms_within_3.6_Å_of_the_guest_xyz": "O 1.55 0.54 -1.67; O 0.66 2.17 0.88; O 2.27 -0.95 0.52; O 0.99 -1.97 -1.33; O -2.39 0.17 -1.03; O -0.96 2.14 -1.17; O -1.53 -2.14 -0.45; Ta 2.74 -1.16 -1.69; O -1.95 2.34 1.73; Ta -1.12 3.34 0.41"}, "cell 2": {"from_its_crystal_eV": -7.94, "charge_correction_in_that_eV": 0.83, "film's_bonds_changed": {"broken": {"Ta–O": 1}, "made": {"Ta–O": 2}}, "neighbours_Å": "O 2.36, O 2.43, O 2.49, O 2.50, O 2.56, O 2.58, O 2.74, O 2.75", "guest's_Bader_charge_e": 2.29, "cell's_moment_μB": 0, "atoms_within_3.6_Å_of_the_guest_xyz": "O 0.87 0.07 2.20; O -2.04 0.96 -0.89; O 0.11 -2.40 0.66; O 0.13 2.40 -0.69; O -2.08 -0.94 1.15; O 2.38 1.01 0.07; O 1.04 -1.01 -2.33; O -1.32 1.49 1.89; O 3.05 -1.15 -0.76; O 1.20 2.65 1.78; Ta 1.94 2.90 -0.12; Ta -2.01 -2.85 0.79"}, "cell 3": {"from_its_crystal_eV": -7.55, "charge_correction_in_that_eV": 0.74, "film's_bonds_changed": {"broken": {"Ta–O": 8}, "made": {"Ta–O": 9}}, "neighbours_Å": "O 2.26, O 2.49, O 2.50, O 2.55, O 2.58, O 2.61, O 2.63, O 2.85, O 3.01, O 3.09, O 3.20", "guest's_Bader_charge_e": 2.23, "cell's_moment_μB": 0, "atoms_within_3.6_Å_of_the_guest_xyz": "O 1.09 0.29 1.96; O 1.17 -0.27 -2.18; O -2.23 -1.13 0.06; O -0.18 -2.35 -0.98; O 0.27 2.47 0.70; O -0.29 1.87 -1.79; O 2.19 -1.44 -0.26; O -1.22 0.89 2.41; O -0.84 -1.90 2.18; O -1.66 -0.62 -2.54; O 2.29 1.89 -1.19; Ta 1.34 -2.13 -2.14; O -2.40 2.25 0.58; Ta 0.38 2.05 2.71; Ta -2.07 -2.22 -1.63; Ta -2.57 -1.22 2.01"}}}}, "charges_with_no_value": {"0": "In r²SCAN an electron lies in the film, away from the guest, in most or all of the cells.", "+1": "In r²SCAN an electron lies in the film, away from the guest, in most or all of the cells.", "+2": "In r²SCAN an electron lies in the film, away from the guest, in most or all of the cells."}, "doubts": ["Some of these results are doubtful; see the notes after them."], "notes_on_the_results": {"doubts": ["At charge +3 in cell 1, the film ends 0.21 eV lower in r²SCAN once the guest is taken out again, and that gain isn't counted."]}, "run_times": ["the guest's starting places, by geometry alone, 3 runs: 7 to 11 s each on 4 vCPUs (Intel Xeon).", "relaxations with a learned potential, and not DFT, 24 runs (106 atoms): 6 to 30 s each on one shared H100.", "relaxations at each charge, in r²SCAN at the searches' cutoff, in our DFT code, 3 runs (106 atoms): 46 to 58 s each on one H200.", "relaxations at each charge, in r²SCAN at the searches' cutoff, in our DFT code, 5 runs (106 atoms): 1 to 260 s each on 4 vCPUs (AMD EPYC, AMD EPYC 9755, Intel Xeon).", "single points in r²SCAN, then r²SCAN+rVV10, then PBEsol, with the search for lower states, in our DFT code, 6 runs (105 to 106 atoms): 105 to 412 s each on 8 vCPUs (AMD EPYC, Intel Xeon).", "single points in HSE06, then DD-PBE0, with the search for lower states, in our DFT code, 3 runs (105 atoms): 15 to 18 s each on one H200.", "relaxations of the film with the guest taken out, in r²SCAN at the searches' cutoff, in our DFT code, 3 runs (105 atoms): 60 to 479 s each on 4 vCPUs (AMD EPYC, Intel Xeon).", "single points in r²SCAN, with the search for lower states, in our DFT code, 2 runs (105 atoms): 95 to 241 s each on 8 vCPUs (AMD EPYC, Intel Xeon).", "single points in HSE06, then DD-PBE0, with the search for lower states, in our DFT code (106 atoms): 214 s on 16 vCPUs (AMD EPYC).", "single points in HSE06, then DD-PBE0, with the search for lower states, in our DFT code, 2 runs (106 atoms): 22 to 24 s each on one H100.", "the free atom in r²SCAN, in our DFT code (1 atoms): 119 s on 8 vCPUs (AMD EPYC).", "the free atom in r²SCAN+rVV10, in our DFT code (1 atoms): 150 s on 8 vCPUs (AMD EPYC).", "the free atom in PBEsol, in our DFT code (1 atoms): 238 s on 8 vCPUs (AMD EPYC).", "the free atom in HSE06, in our DFT code (1 atoms): 66 s on 8 vCPUs (AMD EPYC).", "the free atom in DD-PBE0, in our DFT code (1 atoms): 69 s on 8 vCPUs (AMD EPYC).", "the guest's own crystal, relaxed in r²SCAN, in our DFT code (1 atoms): 37 s on 8 vCPUs (AMD EPYC).", "the guest's own crystal, relaxed in r²SCAN+rVV10, in our DFT code (1 atoms): 22 s on 8 vCPUs (AMD EPYC).", "the guest's own crystal, relaxed in PBEsol, in our DFT code (1 atoms): 11 s on 8 vCPUs (AMD EPYC)."]}